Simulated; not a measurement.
{"formula": "Cs2CdGe3S8", "space_group": "P2_12_12_1", "property": "relaxed structure and ground state", "method": {"name": "r²SCANh", "program": "dft", "in_general": "The crystal is relaxed with density functional theory in a plane-wave PAW code, using r²SCANh, a hybrid of r²SCAN with a tenth of exact exchange, with spin. DFT starts from a learned potential's guess (PET-MAD or PET-OMat) where that lies near the starting structure, and from the starting structure too where the guess goes far. A few collinear magnetic orders are tried wherever a moment survives, and the relaxation keeps the starting symmetry unless such an order lowers it. All this is at 0 K, for perfectly ordered crystals, without zero-point energy, spin–orbit coupling, a Hubbard U or long-range dispersion forces. Here r²SCAN relaxes each crystal first and searches its magnetic orders. r²SCANh then relaxes it again on a coarser k-mesh, and its energy is corrected to the usual mesh by the change that r²SCAN shows between the two. That leaves an error of about 2 meV per atom in an insulator, and up to 20 in a metal. Where both functionals give a crystal no moments and a gap of over 0.15 eV, and r²SCAN shows that the coarser mesh displaces its structure, that is corrected in the same way."}, "values": {"volume_Å3_per_atom": 29.93, "density_g_per_cm3": 3.38, "formation_energy_eV_per_atom": -0.854, "band_gap_eV": 3.49, "least_direct_gap_eV": 3.49, "magnetic_order": "none"}, "structure": {"cell": {"a": 7.487, "b": 13.032, "c": 17.179}, "sites": [["Cs", "4a", 0.2244, 0.2036, 0.3502], ["Cs", "4a", 0.2465, 0.1334, 0.9439], ["Cd", "4a", 0.027, 0.9954, 0.6513], ["Ge", "4a", 0.0287, 0.5326, 0.3458], ["Ge", "4a", 0.2296, 0.5484, 0.6785], ["Ge", "4a", 0.2412, 0.5476, 0.0185], ["S", "4a", 0.0005, 0.1158, 0.7666], ["S", "4a", 0.0108, 0.4275, 0.2399], ["S", "4a", 0.006, 0.1058, 0.5286], ["S", "4a", 0.0131, 0.4217, 0.4487], ["S", "4a", 0.2111, 0.1267, 0.1515], ["S", "4a", 0.2061, 0.3847, 0.6366], ["S", "4a", 0.2337, 0.3829, 0.0587], ["S", "4a", 0.2357, 0.3723, 0.845]], "relaxed_in": "r²SCANh", "starting_structure": "a measured one from the Crystallography Open Database", "before_relaxation": {"space_group": "P2_12_12_1", "cell": {"a": 7.419, "b": 12.51, "c": 17.084}, "sites": [["Cs", "4a", 0.231, 0.1928, 0.3487], ["Cs", "4a", 0.2479, 0.1322, 0.9452], ["Cd", "4a", 0.0298, 0.9992, 0.6518], ["Ge", "4a", 0.029, 0.5297, 0.3461], ["Ge", "4a", 0.2315, 0.5481, 0.6774], ["Ge", "4a", 0.239, 0.5552, 0.0172], ["S", "4a", 0.0041, 0.1182, 0.7701], ["S", "4a", 0.009, 0.4218, 0.2393], ["S", "4a", 0.0097, 0.1158, 0.5307], ["S", "4a", 0.0124, 0.4124, 0.448], ["S", "4a", 0.2104, 0.1294, 0.15], ["S", "4a", 0.2138, 0.3768, 0.6371], ["S", "4a", 0.2323, 0.3833, 0.056], ["S", "4a", 0.2336, 0.3716, 0.8437]]}}, "measured": ["Measured at an unlisted temperature: a = 7.419 Å, b = 12.510 Å and c = 17.084 Å (Morris et al., Chemistry of Materials, 2013; COD 4001809). The relaxed volume is 5.7% larger. In the measured cell, the relaxed fractional coordinates put every atom within 0.15 Å of its measured place."], "notes_on_the_results": {"notes": ["Relaxed Cs₂CdGe₃S₈: space group P2_12_12_1, 56 atoms in the primitive cell, 29.93 Å³ per atom, 3.38 g/cm³", "Neighbours: Cs1 has 10 S at 3.56 to 4.39 Å and 5 Ge at 4.35 to 4.62 Å [1 more S at 4.86 Å]. Cs2 has 9 S at 3.55 to 3.91 Å. Cd has 4 S at 2.52 to 2.56 Å [CdS₄ tetrahedron, angles 102 to 117°]. Ge1, Ge2 and Ge3 have 4 S at 2.15 to 2.29 Å [GeS₄ tetrahedron, angles 95 to 118°]. S1 and S5 have 1 Ge at 2.15 to 2.17 Å, 1 Cd at 2.52 to 2.53 Å (Ge–S–Cd 99 to 107°) and 2 Cs at 3.56 to 3.72 Å. S2 and S4 have 2 Ge at 2.23 to 2.29 Å (104 to 105° apart) and 3 Cs (2 at 3.67 to 3.85 and 1 at 4.29 to 4.39 Å). S3 has 1 Ge at 2.16 Å, 1 Cd at 2.56 Å (Ge–S–Cd 99°) and 3 Cs (1 at 3.70, 1 at 3.87 and 1 at 3.91 Å). S6 has 2 Ge at 2.25 and 2.26 Å (84° apart) and 2 Cs at 3.79 and 4.05 Å. S7 has 2 Ge at 2.26 Å (84° apart) and 3 Cs (1 at 3.65, 1 at 3.80 and 1 at 3.85 Å). S8 has 1 Ge at 2.16 Å, 1 Cd at 2.54 Å (Ge–S–Cd 106°) and 1 Cs at 3.55 Å. The shortest Ge–Ge distance is 3.03 Å and Cd–Ge 3.57 Å.", "Formation energy: −0.854 eV per atom, from bcc Cs (space group Im-3m), hcp Cd (space group P6_3/mmc), Ge (space group Fd-3m) and orthorhombic S₈ (space group Fddd).", "Magnetism: no moments.", "r²SCAN had relaxed the crystal to 29.95 Å³ per atom.", "Band gap (r²SCANh): 3.49 eV, direct, at a point near k = (0, 0.22, 0). The valence bands are as high at Γ, to within 0.01 eV. On this structure r²SCAN's gap is 2.82 eV, and direct. Here k is in the reciprocal axes of the conventional cell."]}, "run_times": {"this_calculation": ["The learned potential PET-MAD, first guess at the structure, which DFT may not use (56 atoms): 31 s on 4 vCPUs (Intel Xeon).", "r²SCAN single point, 3 runs (56 atoms): from 32 s (8 k-points, spin-polarised) to 50 s (45 k-points) on 16 vCPUs (AMD EPYC), summing to 2.1 min.", "r²SCAN single point (56 atoms, 4 k-points): 36 s on 4 vCPUs (Intel Xeon).", "r²SCAN relaxation (56 atoms, 8 k-points, 6 steps): 27 s on 16 vCPUs (AMD EPYC).", "r²SCANh relaxation (56 atoms, 4 k-points, 6 steps): 2.3 min on 32 vCPUs (AMD EPYC).", "r²SCAN single point with band energies, 2 runs (56 atoms, 8 k-points): 40 s (bands at 13 k-points) and 61 s (bands at 28 k-points) on 16 vCPUs (AMD EPYC).", "r²SCANh single point with band energies (56 atoms, 4 k-points, bands at 3 k-points): 4.5 min on 32 vCPUs (AMD EPYC).", "Together these used 4.9 vCPU-hours."]}}